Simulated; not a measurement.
{"title": "On bare wurtzite ZnO(10-10), one Zn atom takes 2 Cl and then 1 PMe₃", "sort": "ligand addition", "process": "A model of a step in thermal atomic layer etching. Materials and reagents are varied systematically, so this pair needn't be a known or workable etch.", "surface": "bare wurtzite ZnO(10-10). The reacting atom is one of the top Zn atoms, chosen for its low coordination. It starts with 3 O as neighbours.", "notation": "Each energy is that of its equation's right side less the left, so it's negative where energy is released. What isn't in square brackets is a gas. PMe₃ is trimethylphosphine.", "series": [{"series": "On oxides, a metal atom takes 2 Cl and then 1 PMe₃", "what_changes": "the surface", "here": "bare wurtzite ZnO(10-10)"}, {"series": "On bare wurtzite ZnO(10-10), one Zn atom takes 2 Cl and then 1 of a neutral base", "what_changes": "the ligand", "here": "PMe₃"}, {"series": "On bare wurtzite ZnO(10-10), one Zn atom takes 2 Cl and then one PMe₃ after another", "what_changes": "their number", "here": 1}], "method": {"slab": "The slab was cut from the bulk crystal, with 4 bilayers, of which the lowest 2 are held. Its back is bare and relaxed. For this record DFT relaxed all but the 64 held atoms of the slab's 128 (Zn₆₄O₆₄), in a periodic cell of 12.23 by 12.23 Å at 116° (1.34 nm²) that is 30 Å high.", "dft": "Plane-wave PAW DFT in our DFT code, with a cutoff of 570 eV (around which the plane waves fade out), the Γ point alone, Gaussian smearing of 0.02 eV and a dipole correction. Each gas is one molecule in a box, at the same cutoff. Structures were converged on r²SCAN+rVV10's own forces, to 0.03 eV/Å unless a doubt says otherwise, by our optimiser, in which a learned potential only chooses the next point. Each energy is then a single point with a search for lower electronic states, magnetic ones included. The values in HSE06-D3(BJ), rev-vdW-DF2, RPBE and ωB97M-V are such single points on r²SCAN+rVV10's structures, and not those methods' own minima or saddles. RPBE has no dispersion term, so can put a state that dispersion binds, as it does a large adsorbed molecule, far too high.", "search": "Each changed surface was searched with the potential PET-MAD-S 1.6, learned from r²SCAN without spin, with D3(BJ) added, in 480 to 720 relaxations from random starts, short hot dynamics, ligands placed anew, hops of anions and hops of protons. Only forms in which every ligand is whole and bonded to the reacting atom, and no other metal atom has moved by over 1.6 Å, were counted. Those counts include a deeper search, from new starts and with more moves of anions, for the surface with 2 Cl on its Zn atom and 2 H on its O atoms, the surface with 2 Cl and 1 PMe₃ on its Zn atom and 2 H on its O atoms and the surface without its Zn atom and with 2 H in its place. Some of its starts had the Cl and OH where other ligands' searches had put them. The vacancy was also searched without the limit on moves, which gained 0.1 eV at most. Molecules' shapes and spins were searched with the learned potential OrbMol-v2. DFT relaxed the lowest one or few of each, and its own lowest is given. A lower form may exist.", "crystal": "The bulk crystal is ZnO in the space group P6_3mc, relaxed in r²SCAN+rVV10, with a 7×7×4 mesh of k-points."}, "known_errors": ["This sort of step hasn't been checked against measurements on surfaces.", "A search with twice the effort and another seed led DFT to a form of one of the changed surfaces over 0.1 eV lower in 11 of 46 repeated cases (by up to 1.33 eV). Those repeats were made without any deeper search. On halides, slabs with 1.5 to 2.1 times the atoms changed 12 cases' energies by 0.076 eV on average (2.1% of their mean size), and by at most 0.22. VASP, on the same structures and where it found the same total moments, changed 26 cases' energies by 0.035 eV on average (1.3% of their mean size), and by at most 0.18. A finer k-mesh changed 24 cases' energies by 0.007 eV on average (0.2% of their mean size), and by at most 0.08.", "With two or more ligands on the atom, one search alone can miss a far lower form. ", "Molecules and crystals passed our check of the changes between like cases, against measured or tabulated enthalpies, which include the vibrations that these energies lack. r²SCAN+rVV10's mean errors, with their shares of the enthalpies' mean size, were 0.17 eV (5%) for 19 sublimations of halides, 0.10 eV (9%) for 13 gaseous dimers and adducts, 0.31 eV (33%) for 9 gas reactions that each exchange two to four F for Cl (half of it from InF₃ alone) and 0.33 eV (35%) for 4 reactions that form gaseous acetylacetonates. In the first two groups its values mostly lie above the enthalpies. On r²SCAN+rVV10's structures the four shares were 4, 8, 50 and 52% in HSE06-D3(BJ); 11, 10, 39 and 46% in rev-vdW-DF2; 43, 42, 41 and 53% in RPBE; 4, 5, 35 and 24% in ωB97M-V.", "Energies are electronic ones, extrapolated to no smearing, with no zero-point, thermal or entropy terms and no spin–orbit coupling. They hold for this slab and coverage, and the slab's size wasn't varied for this case.", "These are differences between minima. No barrier was calculated, nor any decomposition of the ligands, and each gas is the one written molecule, though some would condense or form larger ones."], "values": [{"quantity": "energy to take up the last ligand", "definition": "[the surface with 2 Cl on its Zn atom and 2 H on its O atoms] + PMe₃ → [the surface with 2 Cl and 1 PMe₃ on its Zn atom and 2 H on its O atoms]", "eV": {"r²SCAN+rVV10": -1.45, "HSE06-D3(BJ)": -1.51, "rev-vdW-DF2": -1.34, "RPBE": -0.71, "ωB97M-V": -1.34}, "agreement": "The 4 methods with dispersion agree on the sign, and span 0.17 eV, or 12% of r²SCAN+rVV10's value. RPBE, without dispersion, has the same sign as r²SCAN+rVV10."}, {"quantity": "energy for the atom to leave with its ligands", "definition": "[the surface with 2 Cl and 1 PMe₃ on its Zn atom and 2 H on its O atoms] → [the surface without its Zn atom and with 2 H in its place] + ZnCl₂(PMe₃)", "eV": {"r²SCAN+rVV10": 3.4, "HSE06-D3(BJ)": 3.47, "rev-vdW-DF2": 2.9, "RPBE": 1.44, "ωB97M-V": 3.39}, "agreement": "The 4 methods with dispersion agree on the sign, and span 0.57 eV, or 17% of r²SCAN+rVV10's value. RPBE, without dispersion, has the same sign as r²SCAN+rVV10."}, {"quantity": "energy of the whole removal from this site", "definition": "[the starting surface] + 2 HCl + PMe₃ → [the surface without its Zn atom and with 2 H in its place] + ZnCl₂(PMe₃)", "eV": {"r²SCAN+rVV10": -2.29, "HSE06-D3(BJ)": -2.31, "rev-vdW-DF2": -2.21, "RPBE": -2.34, "ωB97M-V": -2.26}, "agreement": "The 4 methods with dispersion agree on the sign, and span 0.10 eV, or 4% of r²SCAN+rVV10's value. RPBE, without dispersion, has the same sign as r²SCAN+rVV10."}, {"quantity": "energy of the whole removal from the bulk crystal", "definition": "[one Zn atom's share of the bulk crystal] + 2 HCl + PMe₃ → ZnCl₂(PMe₃) + H₂O", "eV": {"r²SCAN+rVV10": -1.04, "HSE06-D3(BJ)": -1.15, "rev-vdW-DF2": -1.1, "RPBE": -1.58, "ωB97M-V": -1.0}, "agreement": "The 4 methods with dispersion agree on the sign, and span 0.15 eV, or 14% of r²SCAN+rVV10's value. RPBE, without dispersion, has the same sign as r²SCAN+rVV10."}], "notes": ["With 2 Cl, a ligand is mainly bonded to a neighbouring Zn atom.", "In the search for the surface with 2 Cl and 1 PMe₃ on its Zn atom and 2 H on its O atoms, the learned potential met a form 0.45 eV below its own lowest, in which a ligand was no longer bonded to the reacting atom, and which DFT didn't calculate. That form was passed over, so the state may be metastable.", "With 2 Cl and 1 PMe₃, the Zn atom has moved 6.5 Å from its site, and is already partly removed."], "states": {"about": "All of these are r²SCAN+rVV10's, unless a key names another method. An atom's number is its place in the cell, and a bonded neighbour is any atom within about 1.3 times the sum of the covalent radii. A slab's gap and edges are those of the whole thin slab at its k-points, surface states and underside included, so they aren't the material's own. Where a molecule has no bound empty level, its LUMO is a state of its box. The dipole is the whole cell's, and is positive where its positive end is on top. Numbers differ from state to state. Positions are those of the reacting atom, its ligands and their bonded neighbours, or of the atoms around a vacancy, with the vacuum along +z.", "each": [{"state": "the starting surface", "formula": "Zn₆₄O₆₄", "bonded_neighbours_Å": {"Zn115": "O123 1.84, O107 1.91, O110 1.91"}, "bonds_that_tie_it_to_the_surface_Å": {"Zn115": [1.84, 1.91, 1.91]}, "bader_charges_e": {"Zn115": 1.25}, "gap_eV": {"r²SCAN+rVV10": 1.26, "HSE06-D3(BJ)": 2.55}, "band_edges_from_the_vacuum_eV": {"r²SCAN+rVV10": {"highest_filled": -5.91, "lowest_empty": -4.65}, "HSE06-D3(BJ)": {"highest_filled": -6.72, "lowest_empty": -4.17}}, "dipole_e_Å": -0.02, "positions_Å": "O107 -3.77 9.94 14.35; O110 -5.47 7.20 14.35; Zn115 -3.92 8.13 14.97; O123 -2.39 7.18 15.32"}, {"state": "the surface with 2 Cl on its Zn atom and 2 H on its O atoms", "formula": "Zn₆₄H₂O₆₄Cl₂", "other_starts_relaxed_by_dft_lie_higher_by_eV": [0.0, 0.19, 0.19], "bonded_neighbours_Å": {"Zn115": "O110 1.98, O107 2.01, O123 2.13, Cl131 2.35, Cl129 2.73", "H130": "O123 0.97", "H132": "O126 0.97"}, "bonds_that_tie_it_to_the_surface_Å": {"Zn115": [1.98, 2.01, 2.13]}, "ligands'_bonds_to_metal_atoms_Å": ["Cl: Cl129–Zn115 2.73, Cl129–Zn118 2.23", "Cl: Cl131–Zn115 2.35, Cl131–Zn116 2.36"], "rise_from_its_starting_place_Å": 0.56, "bader_charges_e": {"Zn115": 1.3, "Cl129": -0.65, "Cl131": -0.62, "sum over the ligands": -1.27}, "gap_eV": {"r²SCAN+rVV10": 1.3, "HSE06-D3(BJ)": 2.59}, "dipole_e_Å": -0.31}, {"state": "the surface with 2 Cl and 1 PMe₃ on its Zn atom and 2 H on its O atoms", "formula": "Zn₆₄PC₃H₁₁O₆₄Cl₂", "other_starts_relaxed_by_dft_lie_higher_by_eV": [0.0, 0.38, 0.85, 0.99, 1.15], "bonded_neighbours_Å": {"Zn115": "O125 1.91, P132 2.31, Cl145 2.37, Cl130 2.40", "H129": "O123 0.97", "H131": "O128 0.96"}, "bonds_that_tie_it_to_the_surface_Å": {"Zn115": [1.91]}, "ligands'_bonds_to_metal_atoms_Å": ["Cl: Cl130–Zn115 2.40, Cl130–Zn120 2.31", "PMe₃: P132–Zn115 2.31", "Cl: Cl145–Zn115 2.37, Cl145–Zn117 2.35"], "rise_from_its_starting_place_Å": 2.08, "bader_charges_e": {"Zn115": 1.08, "Cl130": -0.66, "P132": 1.8, "Cl145": -0.65, "sum over the ligands": -0.99}, "gap_eV": {"r²SCAN+rVV10": 1.31, "HSE06-D3(BJ)": 2.6}, "band_edges_from_the_vacuum_eV": {"r²SCAN+rVV10": {"highest_filled": -4.83, "lowest_empty": -3.53}, "HSE06-D3(BJ)": {"highest_filled": -5.68, "lowest_empty": -3.08}}, "dipole_e_Å": 0.79, "positions_Å": "Zn115 -5.20 2.12 17.04; Zn117 -7.47 2.71 15.29; Zn120 -3.13 0.03 15.28; O123 -2.49 7.23 15.28; O125 -5.73 1.75 15.25; O128 -1.43 -1.01 15.31; H129 -3.31 7.76 15.17; Cl130 -3.85 0.18 17.48; H131 -1.17 -1.19 16.22; P132 -3.92 3.62 18.27; C133 -3.93 3.07 20.00; C134 -4.46 5.35 18.33; C135 -2.16 3.68 17.83; H136 -4.96 3.08 20.37; H137 -3.32 3.73 20.62; H138 -3.55 2.05 20.06; H139 -5.55 5.38 18.45; H140 -4.18 5.83 17.40; H141 -3.99 5.86 19.17; H142 -1.59 4.23 18.58; H143 -1.76 2.67 17.75; H144 -2.08 4.20 16.87; Cl145 -7.43 2.69 17.63"}, {"state": "PMe₃", "formula": "PC₃H₉", "bader_charges_e": {"P1": 1.6}}, {"state": "the surface without its Zn atom and with 2 H in its place", "formula": "Zn₆₃H₂O₆₄", "other_starts_relaxed_by_dft_lie_higher_by_eV": [0.09, 0.2], "bonded_neighbours_Å": {"H128": "O122 0.96", "H129": "O110 0.98", "O107": "Zn115 1.88, Zn104 1.93, Zn83 1.93", "O110": "H129 0.98, Zn117 1.96, Zn103 2.04, Zn86 2.06", "O122": "H128 0.96, Zn102 1.93, Zn99 1.94"}, "gap_eV": {"r²SCAN+rVV10": 1.29, "HSE06-D3(BJ)": 2.58}, "dipole_e_Å": 0.09, "positions_Å": "O107 -3.80 9.80 14.37; O110 -5.43 7.28 14.33; O122 -2.07 6.98 15.39; H128 -2.56 7.30 16.15; H129 -4.73 7.89 14.66"}, {"state": "ZnCl₂(PMe₃)", "formula": "ZnPC₃H₉Cl₂", "bonded_neighbours_Å": {"Zn1": "Cl3 2.13, Cl2 2.15, P4 2.35"}, "bader_charges_e": {"Zn1": 1.0, "Cl2": -0.65, "Cl3": -0.65, "P4": 1.77}, "homo_lumo_gap_eV": {"r²SCAN+rVV10": 5.07, "HSE06-D3(BJ)": 5.87}, "positions_Å": "Zn1 10.29 7.83 9.05; Cl2 11.81 8.46 7.66; Cl3 10.10 6.34 10.56; P4 8.46 9.26 8.67; C5 6.94 8.99 9.62; C6 8.92 10.99 8.99; C7 7.96 9.25 6.93; H8 7.17 9.04 10.69; H9 6.56 7.99 9.42; H10 6.18 9.72 9.37; H11 8.11 11.67 8.71; H12 9.15 11.12 10.05; H13 9.81 11.23 8.41; H14 8.83 9.44 6.31; H15 7.19 10.01 6.74; H16 7.56 8.27 6.67"}, {"state": "HCl", "formula": "HCl", "bonded_neighbours_Å": {"H1": "Cl2 1.28"}, "bader_charges_e": {"H1": 0.29, "Cl2": -0.29}}, {"state": "H₂O", "formula": "H₂O", "bonded_neighbours_Å": {"H1": "O2 0.96"}, "bader_charges_e": {"H1": 0.57, "O2": -1.14}}]}, "run_times": ["r²SCAN+rVV10 relaxation in our DFT code, with the learned potential PET-MAD choosing the steps, 17 runs (128 to 145 atoms): 30 to 193 s each on 16 vCPUs (AMD EPYC, Intel Xeon).", "r²SCAN+rVV10 single point in our DFT code, with a search for lower electronic states, 17 runs (128 to 145 atoms): 63 to 365 s each on 16 vCPUs (AMD EPYC, Intel Xeon).", "search for low forms with the learned potential PET-MAD and D3(BJ), 17 runs (129 to 156 atoms): 736 to 4,047 s each on 16 vCPUs (AMD EPYC).", "search for low forms with the learned potential PET-MAD and D3(BJ), 3 runs (128 to 129 atoms): 1,437 to 2,413 s each on 32 vCPUs (AMD EPYC).", "rev-vdW-DF2 single point in our DFT code, with a search for lower electronic states, 5 runs (128 to 145 atoms): 40 to 77 s each on 16 vCPUs (AMD EPYC).", "RPBE single point in our DFT code, with a search for lower electronic states, 5 runs (128 to 145 atoms): 31 to 129 s each on 16 vCPUs (AMD EPYC, Intel Xeon).", "HSE06-D3(BJ) single point in our DFT code, with a search for lower electronic states, 3 runs (128 to 132 atoms): 13 to 17 s each on one H200.", "ωB97M-V single point in our DFT code, with a search for lower electronic states (128 atoms): 30 s on one H100.", "ωB97M-V single point in our DFT code, with a search for lower electronic states, 3 runs (129 to 132 atoms): 30 to 36 s each on one H200.", "HSE06-D3(BJ) single point in our DFT code, with a search for lower electronic states (145 atoms): 923 s on 16 vCPUs (Intel Xeon).", "ωB97M-V single point in our DFT code, with a search for lower electronic states (145 atoms): 935 s on 16 vCPUs (AMD EPYC).", "search for a molecule's low forms with the learned potential OrbMol-v2, 4 runs (2 to 16 atoms): 8 to 36 s each on 8 vCPUs (AMD EPYC).", "r²SCAN+rVV10 relaxation of a molecule in our DFT code, with the learned potential OrbMol-v2 choosing the steps, 4 runs (2 to 16 atoms): 13 to 34 s each on 16 vCPUs (AMD EPYC, Intel Xeon).", "r²SCAN+rVV10 single point of a molecule in our DFT code, with a search for lower electronic states, 4 runs (2 to 16 atoms): 32 to 96 s each on 8 vCPUs (AMD EPYC, Intel Xeon).", "rev-vdW-DF2 single point of a molecule in our DFT code, with a search for lower electronic states, 4 runs (2 to 16 atoms): 18 to 105 s each on 8 vCPUs (AMD EPYC).", "RPBE single point of a molecule in our DFT code, with a search for lower electronic states, 4 runs (2 to 16 atoms): 9 to 72 s each on 8 vCPUs (AMD EPYC).", "HSE06-D3(BJ) single point of a molecule in our DFT code, with a search for lower electronic states, 3 runs (2 to 13 atoms): 17 to 32 s each on 8 vCPUs (AMD EPYC).", "ωB97M-V single point of a molecule in our DFT code, with a search for lower electronic states, 3 runs (2 to 13 atoms): 60 to 83 s each on 8 vCPUs (AMD EPYC).", "HSE06-D3(BJ) single point in our DFT code, with a search for lower electronic states (129 atoms): 26 s on one H100.", "HSE06-D3(BJ) single point of a molecule in our DFT code, with a search for lower electronic states (16 atoms): 10 s on one H200.", "ωB97M-V single point of a molecule in our DFT code, with a search for lower electronic states (16 atoms): 26 s on one H200.", "r²SCAN+rVV10 single point of the bulk crystal in our DFT code, with a search for lower electronic states (4 atoms): 4 s on 16 vCPUs (AMD EPYC).", "rev-vdW-DF2 single point of the bulk crystal in our DFT code, with a search for lower electronic states (4 atoms): 4 s on 16 vCPUs (AMD EPYC).", "RPBE single point of the bulk crystal in our DFT code, with a search for lower electronic states (4 atoms): 4 s on 16 vCPUs (AMD EPYC).", "HSE06-D3(BJ) single point of the bulk crystal in our DFT code, with a search for lower electronic states (4 atoms): 14 s on one H200.", "ωB97M-V single point of the bulk crystal in our DFT code, with a search for lower electronic states (4 atoms): 14 s on one H100."]}